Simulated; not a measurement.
{"formula": "Li2PtO3", "space_group": "C2/m", "property": "elastic stiffness", "method": {"name": "r²SCAN, from the stresses under strains of about 1% with the atoms relaxed, at 0 K", "program": "dft", "known_error": "In our tests of r²SCAN on semiconductors and insulators without moments, the bulk modulus was typically 6% from the measured one (167 crystals), and the shear modulus 4%, mostly too high (57)."}, "notes": ["The constants are the independent ones, in Voigt's notation, with x along a and y in the plane of a and b.", "The first three moduli are a polycrystal's, as Hill's means of Reuss's and Voigt's bounds, and they give the sound speeds and the Debye temperature. The hydrostatic bulk modulus is a single crystal's, in the limit of zero pressure. The minimum conductivity is Cahill's estimate of what vibrations alone would carry in the same solid fully disordered, at high temperature, and isn't the crystal's.", "An elastically stable crystal can still have unstable vibrations.", "The values leave out spin–orbit coupling.", "The remaining notes are on the crystal's structure and ground state.", "In our tests on compounds of Rh, Ir, Pd, Pt or Au with oxygen or a halogen, the gap in r²SCAN was typically 30 to 50% narrower than HSE06's, which may itself be too wide."], "structure": {"cell": {"a": 5.195, "b": 8.986, "c": 5.071, "beta": 110}, "sites": [["Li", "2a", 0, 0, 0], ["Li", "2d", 0, 0.5, 0.5], ["Li", "4g", 0, 0.3372, 0], ["Pt", "4h", 0, 0.1667, 0.5], ["O", "4i", 0.2319, 0, 0.7357], ["O", "8j", 0.249, 0.1735, 0.2668]], "relaxed_in": "r²SCAN", "starting_structure": "a calculated one from the Open Quantum Materials Database"}, "values": {"bulk_modulus_GPa": 117, "shear_modulus_GPa": 57.2, "young_modulus_GPa": 148, "poisson_ratio": 0.29, "elastically_stable": true, "elastic_constants_GPa": {"C11": 232, "C12": 96.4, "C13": 62.2, "C22": 231, "C23": 61.8, "C33": 173, "C44": 44.4, "C55": 48.9, "C66": 65.1, "C15": 10.9, "C25": -9.8, "C35": 0.9, "C46": -12.6}, "density_g_per_cm3": 7.67, "hydrostatic_bulk_modulus_GPa": 115, "bulk_modulus_bounds_GPa": [115, 120], "shear_modulus_bounds_GPa": [54.9, 59.4], "universal_anisotropy_index": 0.45, "bulk_over_shear_modulus": 2.05, "young_moduli_along_x_y_z_GPa": [180, 179, 150], "linear_compressibilities_along_x_y_z_per_TPa": [2.25, 2.27, 4.16], "longitudinal_sound_speed_km_per_s": 5.02, "transverse_sound_speed_km_per_s": 2.73, "mean_sound_speed_km_per_s": 3.05, "debye_temperature_K": 432, "minimum_lattice_thermal_conductivity_W_per_m_K": 1.3}, "ground_state": {"method": "r²SCAN", "program": "dft", "energy_above_hull_meV_per_atom": 0, "magnetic_order": "none"}, "run_times": {"this_property": ["r²SCAN relaxation in a fixed cell for the elastic constants, 9 runs (12 atoms, 180 k-points): from 7 s to 19 s (both of those: 5 steps) on 16 vCPUs (AMD EPYC), summing to 1.8 min."]}}